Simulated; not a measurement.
{"formula": "MgPd2Al", "space_group": "P4/mmm", "property": "optical response and colour of a metal", "method": {"name": "r²SCAN", "program": "dft", "known_error": "In our tests on 21 metals, its reflectance near 633 nm missed the measured one by 4 percentage points in the median, but by 19 to 28 in copper, TiN and AuAl₂, and in an earlier test by 38 in VN."}, "notes": ["The spectrum is that of independent particles, without local fields or spin–orbit coupling. The free electrons' damping isn't calculated, but taken as 0.1 eV. The transitions between bands are smeared by 0.1 eV, and their lifetimes, which would smooth peaks and dips, are left out.", "A reflectance is a flat surface's at normal incidence, and the colour is that of its mirror reflection in daylight. They and ε are means over polarisations. The film is free-standing and has that mean ε, and the sunlight is AM1.5G. The sphere is far smaller than the wavelength, and a value for a range is a mean over photon energy.", "The lowest plasmon is taken as the first energy at which ε₁ rises through zero with an ε₂ under 2, or under 5 if that zero is sharp. The strongest peak of energy loss can lie far higher. Over 8 eV ε₁ often grazes zero, so the plasmon can be many eV wide, and another zero could have counted. Its energy hasn't been tested against measurement."], "caution": "The crystal's structure or ground state is in some doubt; see the notes after the results.", "structure": {"cell": {"a": 3.042, "c": 6.486}, "sites": [["Mg", "1a", 0, 0, 0], ["Pd", "2h", 0.5, 0.5, 0.2718], ["Al", "1b", 0, 0, 0.5]], "relaxed_in": "r²SCAN", "starting_structure": "a calculated one from the Alexandria database"}, "values": {"unscreened_plasma_energy_of_free_electrons_eV": 7.52, "least_unscreened_plasma_energy_over_polarisations_eV": 7.44, "polarisation_of_plasmon_and_onset": "none, as they are those of the mean ε", "lowest_plasmon_eV": 16.03, "interband_onset_eV": null, "reflectance_percent": {"450 nm": 32, "550 nm": 59, "633 nm": 80, "650 nm": 83}, "permittivity_at_633_nm": {"ε1": -9.0, "ε2": 3.6}, "interband_ε2": {"0.5 eV": 43, "0.75 eV": 19, "1 eV": 9.2, "1.25 eV": 5.1, "1.5 eV": 3.1, "2 eV": 3.0, "3 eV": 6.3, "5 eV": 5.2}, "plasmonic_quality_−ε1/ε2_at_633_nm": 2.5, "colour_CIELAB": {"L*": 82, "a*": 7, "b*": 29, "C*": 29}, "sunlight_absorbed_by_an_opaque_piece_percent": 24, "daylight_through_a_10_nm_film_percent": 59, "width_of_hyperbolic_range_eV": 0.0, "absorption_of_a_small_sphere_in_water_um2_per_um3": {"400 to 700 nm": 37, "700 to 1350 nm": 1.7}, "mean_interband_ε2_from_800_to_2500_nm": 13}, "ground_state": {"method": "r²SCAN", "program": "dft", "energy_above_hull_meV_per_atom": 0, "magnetic_order": "none"}, "notes_on_the_results": {"notes": ["The free electrons' plasma energy is 7.52 eV (7.4 across c and 7.7 along c). The mean ε₁ first rises through zero at 2.75 eV, but with an ε₂ of 5.5 that is too damped to count as a plasmon. The lowest zero that is sharp, or has little loss, is the plasmon at 16.03 eV.", "Up to 8 eV, the mean ε₂ of the transitions between bands has a local peak of 9.6 at 3.7 eV. It is already over 1 at 0.3 eV, the lowest energy that is looked at, so no onset is given. A clear window, in which it stays under 1 just above the plasmon, is looked for only where the plasmon lies under 5 eV.", "At 633 nm, depending on the polarisation, it reflects 79% across c and 82% along c, a contrast of 4 points by the unrounded values.", "Between 0.5 and 5 eV, a small sphere of it in water absorbs with its most prominent peak at 2.41 eV, where its cross-section for each volume is 54 μm² per μm³ and ε is −4.4 + 4.5i for the polarisation that absorbs most. By 5 eV that cross-section has risen further, to 80. The sphere's plasmon needs ε₁ near −3.5 and a small ε₂.", "From 2.69 eV to 3.17 eV, ε₁ is negative for one polarisation and positive for another, and that is the widest of several such stretches. But to count as hyperbolic it has to be larger in size than ε₂ in both, and no such range is 0.05 eV wide. Within that stretch it comes nearest at 3.04 eV, where ε is 1.6 + 6.7i across c and −1.2 + 6.3i along c.", "The remaining notes are on the crystal's structure and ground state.", "Learned potentials relaxed some other structures of this formula and put them higher, and DFT didn't calculate them, so one may still be lower."]}, "run_times": {"this_property": ["r²SCAN single point with independent-particle optics (4 atoms, 968 k-points, 29 empty bands): 5.0 min on 4 vCPUs (AMD EPYC)."]}}